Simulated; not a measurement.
{"formula": "La2CoPtO6", "space_group": "R-3", "property": "band gap and magnetic moments under pressure", "method": {"name": "r²SCAN+U (U = 2.3 eV on Co), from cells of slightly less and more volume with the shape and atoms relaxed, at 0 K", "program": "dft", "known_error": "In our tests of r²SCAN on nine mostly stiff crystals without moments, the gap's dE/d ln V was on average 1.0 eV from the measured one and its dE/dP 7 meV per GPa, though a soft crystal's error per GPa can be many times that, and those tests say nothing of a magnet's slopes."}, "notes": ["The slopes leave out spin–orbit coupling, which can change them.", "The remaining notes are on the crystal's structure and ground state.", "In our tests on oxides, the gap in r²SCAN with a U missed measured ones by 0.5 eV on average, and was about as often too wide as too narrow.", "r²SCAN+U can choose the wrong magnetic order, or give one to a crystal that really has none."], "caution": "Some of these results are doubtful; see the notes after them.", "structure": {"cell": {"a": 5.705, "c": 13.333}, "sites": [["La", "6c", 0, 0, 0.2511], ["Co", "3a", 0, 0, 0], ["Pt", "3b", 0, 0, 0.5], ["O", "18f", 0.0037, 0.4188, 0.2492]], "relaxed_in": "r²SCAN+U (U = 2.3 eV on Co)", "starting_structure": "a calculated one from the Alexandria database"}, "values": {"gap_slope_with_pressure_meV_per_GPa": 4.7, "gap_slope_with_log_volume_eV": -0.8, "least_direct_gap_slope_with_log_volume_eV": -2.85, "log_moment_slope_with_log_volume": 0.09, "hydrostatic_bulk_modulus_GPa": 170}, "ground_state": {"method": "r²SCAN+U", "program": "dft", "energy_above_hull_meV_per_atom": 11, "band_gap_eV": 2.29, "band_gap_with_spin_orbit_eV": 2.26, "magnetic_order": "antiferromagnetic"}, "notes_on_the_results": {"notes": ["With 2% less and more volume (steps of 0.02 in ln V), and the shape and atoms relaxed, in the same magnetic order, the pressure changes by +3.57 and −3.24 GPa, which is a bulk modulus of 170 GPa. Each 1% of volume changes a by 0.28% and c by 0.45%.", "The r²SCAN+U gap changes by +16 meV when squeezed and by −16 meV when stretched, so dE/d ln V is −0.80 eV and dE/dP is 4.7 meV per GPa.", "The least direct gap changes by +56 meV when squeezed and by −58 meV when stretched, so its dE/d ln V is −2.85 eV and its dE/dP is 16.8 meV per GPa.", "The integral of the spin density's size, which is 0.30 μB per atom, changes by −0.19% when squeezed and by +0.17% when stretched, so d ln m/d ln V is 0.09.", "A slope of under 1 eV in the volume is within the method's error, so even its sign is unsure.", "The remaining notes are on the crystal's structure and ground state.", "The crystal lies 11 meV per atom above another structure of this formula, one from our own calculations in space group P2_1/c."]}, "run_times": {"this_property": ["r²SCAN+U relaxation in a fixed cell, 9 runs (20 atoms, 168 k-points, spin-polarised): from 64 s (2 steps) to 2.5 min (4 steps) on 16 vCPUs, summing to 19 min.", "r²SCAN+U single point with band energies, 3 runs (20 atoms, 168 k-points, bands at 95 k-points, spin-polarised): 46 to 51 s each on 16 vCPUs (AMD EPYC), summing to 2.4 min.", "Together these used 5.6 vCPU-hours."]}}